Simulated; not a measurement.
{"formula": "Ba8PdZn2", "space_group": "C2/m", "property": "altermagnetism and spin splitting", "method": {"name": "r²SCAN", "program": "dft", "known_error": "Its classing of a given order agreed with a second analysis for all 137 antiferromagnets in our tests, so it is as sure as the calculated order and structure."}, "notes": ["In the calculated order, spins are opposed in all of the Zn–Zn pairs at 5.12 Å and in none at 5.65 Å. The real crystal's pattern can be another."], "caution": "The crystal's structure or ground state is in some doubt; see the notes after the results.", "values": {"is_altermagnet": false, "largest_spin_moment_within_a_sphere_μB": 0.1}, "structure": {"cell": {"a": 21.441, "b": 5.797, "c": 7.877, "beta": 101.41}, "sites": [["Ba", "4i", 0.086, 0, 0.4051], ["Ba", "4i", 0.1575, 0, 0.9624], ["Ba", "4i", 0.2843, 0, 0.669], ["Ba", "4i", 0.4597, 0, 0.193], ["Pd", "2a", 0, 0, 0], ["Zn", "4i", 0.3034, 0, 0.2555]], "relaxed_in": "r²SCAN", "starting_structure": "a calculated one from the Alexandria database"}, "ground_state": {"method": "r²SCAN", "program": "dft", "energy_above_hull_meV_per_atom": 76, "magnetic_order": "antiferromagnetic"}, "notes_on_the_results": {"notes": ["It isn't an altermagnet, since a translation takes one spin's atoms to the other's, which makes the two spins' bands the same at every k-point. None of the orders that were searched is one.", "The remaining notes are on the crystal's structure and ground state.", "Only some starts reach its moments, and DFT often gives such a metal moments that the real one lacks, so this one's may not be real."]}}